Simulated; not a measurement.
{"formula": "SrPt4Ge12", "space_group": "Im-3", "property": "relaxed structure and formation energy", "method": {"name": "r²SCAN", "program": "dft", "known_error": "On alloys and other crystals with few anions or none in our tests, it missed measured formation enthalpies by 0.05 eV per atom and volumes by 1.5% on average. Its competing phases and elements may have used one too. Put on one zero, their energies agreed within 0.13 meV per atom in nine of ten, but about one magnetic run in fifty ended in another state."}, "notes": ["A learned potential took the relaxation's first steps, and DFT finished it. No distortion of lower symmetry was looked for, except any that an order of spins or orbitals brings, so the crystal may be unstable against one.", "The values with spin–orbit coupling rest on a further run, with no atom moved. All the others leave it out.", "The hull is built from a list of measured and predicted phases of these elements, in the same method. Most of those were relaxed by a learned potential and then loosely by DFT, which in a few left the potential's cell as it was.", "In our tests the cohesive energies of 22 transition metals missed by 0.4 eV per atom on average, and a compound carries its elements' errors in proportion.", "The states at the Fermi level are averaged over about 0.1 eV.", "The formation energy is relative to fcc Sr (ferromagnetic in r²SCAN, unlike the real metal; the moments lower it by about 8 meV per atom), fcc Pt and diamond Ge.", "Our list of phases has no other structure of this formula, so none was compared."], "structure": {"cell": {"a": 8.682}, "sites": [["Sr", "2a", 0, 0, 0], ["Pt", "8c", 0.25, 0.25, 0.25], ["Ge", "24g", 0, 0.1504, 0.3551]], "relaxed_in": "r²SCAN", "before_relaxation": {"source": "a calculated one from the Materials Cloud three-dimensional crystals database, as copied in the data set Massive Atomic Diversity", "space_group": "Im-3", "cell": {"a": 8.636}, "sites": [["Sr", "2a", 0, 0, 0], ["Pt", "8c", 0.25, 0.25, 0.25], ["Ge", "24g", 0, 0.1511, 0.3547]]}}, "values": {"formation_energy_eV_per_atom": -0.352, "energy_above_hull_meV_per_atom": 21, "cohesive_energy_eV_per_atom": 4.53, "band_gap_eV": 0.0, "states_at_fermi_level_per_eV_per_atom": 0.49, "unenhanced_sommerfeld_coefficient_mJ_per_K2_per_mol_of_atoms": 1.14, "density_g_per_cm3": 8.83, "volume_Å3_per_atom": 19.25, "magnetic_order": "none", "formation_energy_with_spin_orbit_eV_per_atom": -0.347, "band_gap_with_spin_orbit_eV": 0.0, "states_at_fermi_level_with_spin_orbit_per_eV_per_atom": 0.48, "dimensions_of_bonding": 3, "is_polar": false, "nearest_neighbours_Å": {"Pt–Ge": 2.51, "Sr–Ge": 3.35}, "neighbours": {"Sr": "12 Ge at 3.35 Å", "Pt": "6 Ge at 2.51 Å [octahedron, angles 82 to 98°]", "Ge": "2 Pt at 2.51 Å, 2 Ge at 2.52 and 2.61 Å and 1 Sr at 3.35 Å [4 more Ge at 3.29 Å]"}, "shortest_distances_of_other_pairs_Å": {"Sr–Pt": 3.76}, "lowest_mixture_of_other_formulas": [{"formula": "Pt2Ge3", "space_group": "Pnma", "share_of_atoms": 0.441, "formation_energy_eV_per_atom": -0.408, "structure_is_from": "the Materials Project"}, {"formula": "SrPtGe3", "space_group": "I4mm", "share_of_atoms": 0.294, "formation_energy_eV_per_atom": -0.657, "structure_is_from": "the Materials Project"}, {"formula": "Ge", "share_of_atoms": 0.265}], "energy_above_that_mixture_meV_per_atom": 21}, "measured": ["Measured: Sommerfeld coefficient 2.41 mJ/(K²·mol of atoms) (filled skutterudite, specific heat).", "Measured: band gap 0 eV (filled skutterudite, a metal, no gap)."], "notes_on_the_results": {"notes": ["The relaxed crystal is itself among the listed phases, one built by analogy with a form of BaPt₄Ge₁₂.", "No moments survive from a start with parallel spins."]}, "run_times": {"relaxation_and_ground_state": ["r²SCAN single point, 4 runs (17 atoms): from 10 s (5×5×5 k-mesh, light settings) to 20 s (256 k-points) on 4 vCPUs (AMD EPYC), summing to 58 s.", "r²SCAN relaxation (17 atoms, 5×5×5 k-mesh, 5 steps): 7 s on 16 vCPUs (AMD EPYC).", "r²SCAN single point with band energies (17 atoms, 6×6×6 k-mesh, bands at 59 k-points): 14 s on 16 vCPUs (AMD EPYC).", "r²SCAN single point with density of states (17 atoms, 4×4×4 k-mesh, 8×8×8 k-mesh for the density of states): 5 s on 16 vCPUs (AMD EPYC).", "r²SCAN+SOC single point with density of states (17 atoms, 4×4×4 k-mesh, 8×8×8 k-mesh for the density of states): 29 s on 16 vCPUs (AMD EPYC).", "Together these used 19 vCPU-minutes."]}}